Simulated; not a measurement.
{"formula": "Cd2ZnTe2Se", "space_group": "Cmc2_1", "property": "second-order optical susceptibility", "method": {"name": "r²SCAN perturbation theory to third order, for the electrons at low frequency with the ions held, on the structure from r²SCAN+rVV10", "program": "The DFT code, with our own scripts for the figures over directions", "known_error": "In our tests on CdTe, ZnGeP₂, GaAs and ZnO, whose gaps in r²SCAN are under 1.5 eV, the largest entries were 1.2, 1.2, 1.35 and 3.2 times those measured with infrared light (ZnO's by Zu et al., arXiv:2304.14532), and a smaller entry was far rougher."}, "notes": ["The response has local fields but no excitons, and keeps r²SCAN's own gap, which is about 1.4 eV on its k-mesh, though a mesh can miss the band edges.", "d is half of χ⁽²⁾, in Voigt's notation with x, y and z along a, b and c. Symmetry, and Kleinman's at low frequency, gives the entries that aren't listed, and all change sign in the inverted crystal.", "A powder's d is Kurtz and Perry's root mean square over orientations, which ignores phase matching. The largest d is a size, without its sign.", "The values leave out spin–orbit coupling.", "The remaining notes are on the crystal's structure and ground state.", "The gap in r²SCAN+rVV10 is typically 20 to 30% too narrow, by our tests.", "With spin–orbit coupling a gap in r²SCAN+rVV10 is usually too narrow, so it needn't be nearer the real one than the gap without."], "values": {"powder_d_pm_per_V": 23.7, "largest_d_with_pump_and_harmonic_polarised_alike_pm_per_V": 47.3, "light_polarised_for_that_d": "along c", "d_pm_per_V": {"d33": -47.3, "d31": 20.8, "d32": 19.8}, "refractive_indices_for_light_polarised": {"along a": 2.692, "along b": 2.663, "along c": 2.672}, "miller_ratio_pm_per_V": 0.102}, "structure": {"cell": {"a": 13.283, "b": 7.594, "c": 7.158}, "sites": [["Cd", "8b", 0.1564, 0.1779, 0], ["Zn", "4a", 0, 0.3558, 0.4768], ["Te", "8b", 0.1562, 0.1794, 0.6063], ["Se", "4a", 0, 0.3562, 0.1321]], "relaxed_in": "r²SCAN+rVV10", "starting_structure": "a calculated one from the Alexandria database"}, "ground_state": {"method": "r²SCAN+rVV10", "program": "dft", "energy_above_hull_meV_per_atom": 30, "magnetic_order": "none"}, "notes_on_the_results": {"notes": ["Miller's ratio is the powder's d over the cube of the mean linear susceptibility. The run bounds its own numerical error at 0.02 pm/V in an entry of d."]}, "run_times": {"this_property": ["r²SCAN DFPT Raman tensors and χ⁽²⁾ with their ground state (12 atoms, 36 k-points, 392-point k-mesh for the density and further k-points of its own for the field's response): 16 min on 16 vCPUs (AMD EPYC)."]}}